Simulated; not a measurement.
{"formula": "VMnCoGa", "space_group": "P-43m", "property": "relaxed structure and formation energy", "method": {"name": "r²SCAN", "program": "dft", "known_error": "On magnetic metals in our tests, it missed measured formation enthalpies by 0.08 eV per atom and volumes by 2% on average. Its competing phases and elements may have used any of our builds. Put on one zero, their energies agreed within 0.13 meV per atom in nine of ten, but about one magnetic run in fifty ended in another state."}, "notes": ["A learned potential took the relaxation's first steps, and DFT finished it. No distortion of lower symmetry was looked for, except any that an order of spins or orbitals brings, so the crystal may be unstable against one.", "The hull is built from a list of measured and predicted phases of these elements, in the same method. Most of those were relaxed by a learned potential and then loosely by DFT, which in a few left the potential's cell as it was.", "In our tests the cohesive energies of 22 transition metals missed by 0.4 eV per atom on average, and a compound carries its elements' errors in proportion.", "The states at the Fermi level are averaged over about 0.1 eV.", "A label such as Mn1 counts that element's sites, in the structure's order.", "Our list of phases has no other structure of this formula, so none was compared.", "The relaxed crystal is itself among the listed phases, one from the Materials Project.", "r²SCAN puts the magnetic metals Cr, Fe and Co too low in energy beside many of their compounds, so one that has been made can seem unstable, most of all where that element is among its competing phases. In our tests, the formation energies of CoSb, Co₂P, Zr₂Co, HfCo₂, FeGe, FeSi and Cr₃Si lay about 0.1 to 0.2 eV per atom above measured ones, but those of Pt's alloys with Cr or Fe (CrPt₃, FePt, FePt₃ and Fe₃Pt) lay about as far below.", "r²SCAN can give a metal moments that are too large, or that the real one lacks, and can choose the wrong order."], "values": {"formation_energy_eV_per_atom": -0.261, "energy_above_hull_meV_per_atom": 53, "cohesive_energy_eV_per_atom": 4.13, "band_gap_eV": 0.0, "states_at_fermi_level_per_eV_per_atom": 0.52, "unenhanced_sommerfeld_coefficient_mJ_per_K2_per_mol_of_atoms": 1.22, "density_g_per_cm3": 7.92, "volume_Å3_per_atom": 12.29, "magnetic_order": "ferrimagnetic", "kind_of_order_is_decided_in_this_method": true, "net_moment_μB_per_formula_unit": 0.05, "dimensions_of_bonding": 3, "is_polar": false, "nearest_neighbours_Å": {"Co–Ga": 2.45, "V–Co": 2.5, "V–Mn": 2.52}, "neighbours": {"V": "4 Co (1 at 2.50 and 3 at 2.51 Å), 4 Mn (3 at 2.52 and 1 at 2.53 Å) and 6 Ga (3 at 2.86 and 3 at 2.96 Å)", "Mn1": "4 V at 2.53 Å, 4 Ga at 2.59 Å and 6 Mn at 2.91 Å", "Mn2": "4 V at 2.52 Å, 4 Ga at 2.54 Å, 2 Mn at 2.91 Å and 4 Co at 2.91 Å", "Co1": "4 Ga at 2.45 Å, 4 V at 2.50 Å and 6 Co at 2.91 Å", "Co2": "4 Ga at 2.49 Å, 4 V at 2.51 Å, 4 Mn at 2.91 Å and 2 Co at 2.91 Å", "Ga": "4 Co (1 at 2.45 and 3 at 2.49 Å), 4 Mn (3 at 2.54 and 1 at 2.59 Å) and 6 V (3 at 2.86 and 3 at 2.96 Å)"}, "shortest_distances_of_other_pairs_Å": {"Ga–Ga": 4.0}, "lowest_mixture_of_other_formulas": [{"formula": "Co2VGa", "space_group": "Fm-3m", "share_of_atoms": 0.5, "formation_energy_eV_per_atom": -0.318, "structure_is_from": "the Materials Project"}, {"formula": "Mn2VGa", "space_group": "Fm-3m", "share_of_atoms": 0.5, "formation_energy_eV_per_atom": -0.311, "structure_is_from": "the Materials Project"}], "energy_above_that_mixture_meV_per_atom": 53}, "measured": ["Measured on MnCoVGa (alloy, Fm-3m): saturation moment per atom 0.0925 μB (5 K, magnetization)."], "structure": {"cell": {"a": 5.814}, "sites": [["V", "4e", 0.2514, 0.2514, 0.2514], ["Mn", "1a", 0, 0, 0], ["Mn", "3d", 0.5, 0, 0], ["Co", "1b", 0.5, 0.5, 0.5], ["Co", "3c", 0, 0.5, 0.5], ["Ga", "4e", 0.7429, 0.7429, 0.7429]], "relaxed_in": "r²SCAN", "before_relaxation": {"source": "a calculated one from the Materials Project", "space_group": "P-43m", "cell": {"a": 5.76}, "sites": [["V", "4e", 0.2434, 0.2434, 0.2434], ["Mn", "1a", 0, 0, 0], ["Mn", "3d", 0.5, 0, 0], ["Co", "1b", 0.5, 0.5, 0.5], ["Co", "3c", 0, 0.5, 0.5], ["Ga", "4e", 0.7476, 0.7476, 0.7476]]}}, "notes_on_the_results": {"notes": ["The formation energy is relative to bcc V, antiferromagnetic δ-Mn (lower in r²SCAN than its usual form), ferromagnetic fcc Co (lower in r²SCAN than its usual form) and α-Ga."]}, "run_times": {"relaxation_and_ground_state": ["The learned potential PET-OMat, first guess at the structure, which DFT may not use (16 atoms): 9 s on 4 vCPUs (AMD EPYC).", "r²SCAN single point, 16 runs (16 atoms, spin-polarised): from 60 s to 15 min (both of those: 256 k-points, light settings) on 4 vCPUs, summing to 64 min.", "r²SCAN single point, 18 runs (16 atoms, 256 k-points, spin-polarised, light settings): 92 s to 13 min each on 16 vCPUs (AMD EPYC), summing to 72 min.", "r²SCAN single point, 11 runs (16 atoms, 256 k-points, spin-polarised, light settings): 17 s to 2.8 min each on one H100 GPU, summing to 11 min.", "r²SCAN single point, 2 runs (16 atoms, 256 k-points, spin-polarised, light settings): 2.2 to 4.0 min each on 32 vCPUs (AMD EPYC).", "r²SCAN relaxation (16 atoms, 256 k-points, spin-polarised, 7 steps): 33 s on 16 vCPUs (AMD EPYC).", "r²SCAN relaxation, 2 runs (16 atoms, 256 k-points): 34 s (5 steps) and 2.5 min (spin-polarised, 6 steps) on 4 vCPUs (Intel Xeon Platinum 8488C).", "r²SCAN single point, 11 runs (16 atoms): from 16 s (256 k-points, light settings) to 6.6 min (432 k-points, spin-polarised) on 4 vCPUs (AMD EPYC), summing to 12 min.", "r²SCAN single point (16 atoms, 500 k-points, spin-polarised): 17 s on 16 vCPUs (AMD EPYC).", "r²SCAN single point, with its SCF unconverged, 18 runs (16 atoms, 256 k-points, spin-polarised, light settings): 4.7 to 35 min each on 4 vCPUs, summing to 4.5 h.", "r²SCAN relaxation, with its SCF unconverged (16 atoms, 256 k-points, spin-polarised, 1 step): 45 min on 4 vCPUs (Intel Xeon Platinum 8259CL).", "r²SCAN relaxation (16 atoms, 256 k-points, spin-polarised, 2 steps): 5.7 min on 16 vCPUs (AMD EPYC).", "r²SCAN single point with band energies (16 atoms, 500 k-points, bands at 55 k-points, spin-polarised): 2.3 min on 4 vCPUs (Intel Xeon Platinum 8259CL).", "Together these used 51 vCPU-hours and 11 min of an H100."]}}